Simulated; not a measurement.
{"series": "Guests in place of Ru at the coincidence interface of RuAl(110) with hcp Co(0001)", "what_changes": "the guest", "about": "These values are gathered from the members' own records, and the series may have further members that aren't given here. A pair of members is compared in the methods that have both. The methods disagree on it if two put it in opposite orders, each by more than any stated margin, and it's otherwise too close to tell if one is within that margin. Signs are counted likewise. A percentage is null where the mean size is within the margin. Agreement between methods doesn't show that they're right.", "quantities": [{"quantity": "segregation energy, in eV: the guest's lowest form at the interface less its lowest in the bulk, so negative where it's bound", "methods_and_checks": [{"for": ["Al in place of Ru", "Si in place of Ru"], "about": "A guest is kept to its named sort of site, in the bulk too, though it may prefer another. In our tests on 6 cases at interfaces, twice the area moved the lowest segregation energy by 0.04 eV on average (8% of the mean size, and at most 0.11 eV), and the change in the work of separation by 0.07 eV on average (8% of the mean size, and at most 0.18 eV). Harder searches on other potentials found a form over 0.05 eV lower, in the bulk or at the interface, in none of 20 random cases, and on the faces in 4 of 20. None of those tests had a compound wire or SiO2. The perfect crystal's energy, from which a segregation energy counts, is corrected to a cell of 432 sites, by r²SCAN's change there, in every method. Too few measurements could be compared to pass or fail our segregation energies at interfaces. Against the only one, a loosely measured enthalpy at Al's interface with Al₂O₃, r²SCAN bound the guest too weakly, by 57% of the measured size."}, {"for": ["S in place of Ru", "Cl in place of Ru"], "about": "A guest is kept to its named sort of site, in the bulk too, though it may prefer another. In our tests on 6 cases at interfaces, twice the area moved the lowest segregation energy by 0.04 eV on average (8% of the mean size, and at most 0.11 eV), and the change in the work of separation by 0.07 eV on average (8% of the mean size, and at most 0.18 eV). Harder searches on other potentials found a form over 0.05 eV lower, in the bulk or at the interface, in none of 20 random cases, and on the faces in 4 of 20. None of those tests had a compound wire or SiO2. Too few measurements could be compared to pass or fail our segregation energies at interfaces. Against the only one, a loosely measured enthalpy at Al's interface with Al₂O₃, r²SCAN bound the guest too weakly, by 57% of the measured size."}], "members": [{"member": "Al in place of Ru"}, {"member": "Si in place of Ru"}, {"member": "S in place of Ru"}, {"member": "Cl in place of Ru"}]}, {"quantity": "change in the ideal work of separation, in eV for each guest, when the interface is parted into two free faces, with the guest on the face of the wire", "methods_and_checks": ["A guest is kept to its named sort of site, in the bulk too, though it may prefer another. In our tests on 6 cases at interfaces, twice the area moved the lowest segregation energy by 0.04 eV on average (8% of the mean size, and at most 0.11 eV), and the change in the work of separation by 0.07 eV on average (8% of the mean size, and at most 0.18 eV). Harder searches on other potentials found a form over 0.05 eV lower, in the bulk or at the interface, in none of 20 random cases, and on the faces in 4 of 20. None of those tests had a compound wire or SiO2. This sort missed its lab check, of the sign of a guest's effect on adhesion. With the guest in the lowest form that counted on either face, r²SCAN (in some cases r²SCAN+rVV10) had the right sign in 12 of 13 cases where it lowers a measured adhesion, and in 6 of 11 where it raises one (3 of 11 before we found values on oxides' faces unsound, and stopped counting them). With the guest kept on the wire's face those were 9 of 13 and 9 of 11. Most of the measurements are loose, and a bare face can be far more reactive than a real one."], "members": [{"member": "Al in place of Ru"}, {"member": "Si in place of Ru"}, {"member": "S in place of Ru"}, {"member": "Cl in place of Ru"}]}, {"quantity": "change in the ideal work of separation, in eV for each guest, when the interface is parted into two free faces, with the guest on the face of the other material", "methods_and_checks": ["A guest is kept to its named sort of site, in the bulk too, though it may prefer another. In our tests on 6 cases at interfaces, twice the area moved the lowest segregation energy by 0.04 eV on average (8% of the mean size, and at most 0.11 eV), and the change in the work of separation by 0.07 eV on average (8% of the mean size, and at most 0.18 eV). Harder searches on other potentials found a form over 0.05 eV lower, in the bulk or at the interface, in none of 20 random cases, and on the faces in 4 of 20. None of those tests had a compound wire or SiO2. This sort missed its lab check, of the sign of a guest's effect on adhesion. With the guest in the lowest form that counted on either face, r²SCAN (in some cases r²SCAN+rVV10) had the right sign in 12 of 13 cases where it lowers a measured adhesion, and in 6 of 11 where it raises one (3 of 11 before we found values on oxides' faces unsound, and stopped counting them). With the guest kept on the wire's face those were 9 of 13 and 9 of 11. Most of the measurements are loose, and a bare face can be far more reactive than a real one."], "members": [{"member": "Al in place of Ru"}, {"member": "Si in place of Ru"}, {"member": "S in place of Ru"}, {"member": "Cl in place of Ru"}]}]}